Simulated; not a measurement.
{"series": "Loss of NEt2 from Nb(NEt2)Z4 as a radical, in the gas", "what_changes": "the ligand Z, which stays", "about": "These values are gathered from the members' own records, and the series may have further members that aren't given here. A pair of members is compared in the methods that have both. The methods disagree on it if two put it in opposite orders, each by more than any stated margin, and it's otherwise too close to tell if one is within that margin. Signs are counted likewise. A percentage is null where the mean size is within the margin. Agreement between methods doesn't show that they're right.", "quantities": [{"quantity": "the reaction's enthalpy at 298 K, in kJ/mol", "methods_and_checks": ["Single points, in Gaussian bases, on PBE0-D3(BJ) structures, with shared vibrational and spin–orbit terms. CCSD(T) is in a triple-zeta basis, with MP2's correction to quadruple zeta. A member may never have been made. The check that follows covers only the members that are marked as within it. On 30 measured transition metals' bond enthalpies (nearly all to F, Cl or methyl, and none of them to Zr or Hf), ωB97M-V is off by a mean of 18 kJ/mol (4.8%), and passes the marks that were set beforehand."], "members": [{"member": "NbF4(NEt2) (Z = F)", "ωB97M-V": 291.8, "PBE0-D3(BJ)": 290.2, "r²SCAN-D4": 298.4, "ωB97M(2)": 309.8, "CCSD(T)": 313.4}, {"member": "NbCl4(NEt2) (Z = Cl)", "note": "ωB97M-V's reaction energy is 28 kJ/mol below CCSD(T)'s 274 (both electronic), so the main value is unsure.", "ωB97M-V": 232.9, "PBE0-D3(BJ)": 236.9, "r²SCAN-D4": 240.6, "ωB97M(2)": 260.2, "CCSD(T)": 261.0}, {"member": "Nb(NEt2)5 (Z = NEt2, diethylamido)", "ωB97M-V": 188.7, "PBE0-D3(BJ)": 175.2, "r²SCAN-D4": 188.9, "ωB97M(2)": 215.8}], "agreement": {"margin": 4.0, "all methods": {"on_each_member's_sign": {"agree": 3, "disagree": 0}, "on_each_pair's_order": {"agree": 3, "disagree": 0}}, "PBE0-D3(BJ) against ωB97M-V": {"on_each_member's_sign": {"agree": 3, "disagree": 0}, "on_each_pair's_order": {"agree": 3, "disagree": 0}, "mean_difference": -3.7, "mean_absolute_difference_as_percent_of_the_mean_size": 2.7, "mean_absolute_difference_in_changes_between_members_as_percent_of_their_mean_size": 17.0}, "r²SCAN-D4 against ωB97M-V": {"on_each_member's_sign": {"agree": 3, "disagree": 0}, "on_each_pair's_order": {"agree": 3, "disagree": 0}, "mean_difference": 4.83, "mean_absolute_difference_as_percent_of_the_mean_size": 2.0, "mean_absolute_difference_in_changes_between_members_as_percent_of_their_mean_size": 7.3}, "ωB97M(2) against ωB97M-V": {"on_each_member's_sign": {"agree": 3, "disagree": 0}, "on_each_pair's_order": {"agree": 3, "disagree": 0}, "mean_difference": 24.1, "mean_absolute_difference_as_percent_of_the_mean_size": 10.1, "mean_absolute_difference_in_changes_between_members_as_percent_of_their_mean_size": 9.0}, "CCSD(T) against ωB97M-V": {"on_each_member's_sign": {"agree": 2, "disagree": 0}, "on_each_pair's_order": {"agree": 1, "disagree": 0}, "mean_difference": 24.8, "mean_absolute_difference_as_percent_of_the_mean_size": 9.5, "mean_absolute_difference_in_changes_between_members_as_percent_of_their_mean_size": 11.0}}}, {"quantity": "the length of the bond that breaks, in Å", "methods_and_checks": ["Relaxed in PBE0-D3(BJ), in the DFT code. On 33 measured gas-phase bond lengths, PBE0-D3(BJ) is off by a mean of 0.009 Å (0.5%), and passes the marks that were set beforehand."], "members": [{"member": "NbF4(NEt2) (Z = F)", "PBE0-D3(BJ)": 1.903}, {"member": "NbCl4(NEt2) (Z = Cl)", "PBE0-D3(BJ)": 1.887}, {"member": "Nb(NEt2)5 (Z = NEt2, diethylamido)", "PBE0-D3(BJ)": 2.06}]}]}